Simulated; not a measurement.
{"formula": "K2AgCuCl4", "space_group": "Imma", "property": "relaxed structure and formation energy", "method": {"name": "r²SCAN+rVV10", "program": "dft"}, "notes": ["The hull is built from a list of measured and predicted phases of these elements, in the same method. Most of those were relaxed by a learned potential and then loosely by DFT, which in a few left the potential's cell as it was.", "In our tests the cohesive energies of 22 transition metals missed by 0.4 eV per atom on average, and a compound carries its elements' errors in proportion.", "A label such as K1 counts that element's sites, in the structure's order.", "The formation energy is relative to bcc K, fcc Ag, fcc Cu and Cl₂ molecules.", "Our list of phases has no other structure of this formula, so none was compared.", "r²SCAN binds monovalent Cu in halides too weakly against divalent Cu and the metal, by 0.3 to 0.5 eV for each Cu atom in our tests against measurement. So it makes the real CuCl, CuBr and CuI unstable, and halides with less Cu too stable.", "r²SCAN+rVV10 puts Cu's and Ag's filled d levels too high, so such a compound's gap is typically 1 to 2 eV too narrow, and can close."], "caution": "Some of these results are doubtful; see the notes after them.", "structure": {"cell": {"a": 8.903, "b": 8.65, "c": 10.727}, "sites": [["K", "4a", 0, 0, 0], ["K", "4c", 0.25, 0.25, 0.25], ["Ag", "4b", 0, 0, 0.5], ["Cu", "4d", 0.25, 0.25, 0.75], ["Cl", "8h", 0, 0.0134, 0.2738], ["Cl", "8i", 0.2459, 0.25, 0.9524]], "relaxed_in": "r²SCAN+rVV10", "before_relaxation": {"source": "a calculated one from the Alexandria database", "space_group": "Imma", "cell": {"a": 9.801, "b": 10.305, "c": 10.481}, "sites": [["K", "4a", 0, 0, 0], ["K", "4c", 0.25, 0.25, 0.25], ["Ag", "4b", 0, 0, 0.5], ["Cu", "4d", 0.25, 0.25, 0.75], ["Cl", "8h", 0, 0.0618, 0.282], ["Cl", "8i", 0.2043, 0.25, 0.948]]}}, "values": {"formation_energy_eV_per_atom": -1.392, "energy_above_hull_meV_per_atom": 81, "cohesive_energy_eV_per_atom": 3.19, "band_gap_eV": 2.47, "gap_is_direct": true, "least_direct_gap_eV": 2.47, "density_g_per_cm3": 3.15, "volume_Å3_per_atom": 25.81, "magnetic_order": "none", "dimensions_of_bonding": 3, "is_polar": false, "nearest_neighbours_Å": {"Cu–Cl": 2.17, "Ag–Cl": 2.43, "K–Cl": 2.94}, "neighbours": {"K1": "6 Cl (2 at 2.94 and 4 at 3.12 Å) [KCl₆ octahedron, angles 82 to 98°]", "K2": "6 Cl (4 at 3.03 and 2 at 3.19 Å) [KCl₆ octahedron, angles 85 to 95°]", "Ag": "6 Cl (2 at 2.43 and 4 at 3.17 Å, the nearest two 180° apart)", "Cu": "6 Cl (2 at 2.17 and 4 at 3.20 Å, the nearest two 180° apart)", "Cl1": "1 Ag at 2.43 Å, 3 K (1 at 2.94 and 2 at 3.03 Å) and 2 Cu at 3.20 Å", "Cl2": "1 Cu at 2.17 Å, 3 K (2 at 3.12 and 1 at 3.19 Å) and 2 Ag at 3.17 Å"}, "lowest_mixture_of_other_formulas": [{"formula": "K2Cu2Cl5", "space_group": "Ima2", "share_of_atoms": 0.375, "formation_energy_eV_per_atom": -1.447, "structure_is_from": "Alexandria"}, {"formula": "KCl", "space_group": "Fm-3m", "share_of_atoms": 0.333, "formation_energy_eV_per_atom": -2.288, "structure_is_from": "the Materials Project"}, {"formula": "AgCl", "space_group": "Fm-3m", "share_of_atoms": 0.25, "formation_energy_eV_per_atom": -0.673, "structure_is_from": "the Materials Project"}, {"formula": "Cu", "share_of_atoms": 0.042}], "energy_above_that_mixture_meV_per_atom": 81}, "notes_on_the_results": {"notes": ["DFT reaches this structure both by itself and after a learned potential has taken the relaxation's first steps. No distortion of lower symmetry was looked for, except any that an order of spins or orbitals brings, so the crystal may be unstable against one.", "The crystal's relaxation moved far from the starting structure.", "Through its 6 Cl, Ag shares edges with 2 Ag and 4 Cu. Through its 6 Cl, Cu shares edges with 4 Ag and 2 Cu. That count leaves out K.", "No moments survive from a start with parallel spins.", "The band gap is direct, at Γ. The valence bands are as high at the zone-boundary point k = (0, 0.5, 0.5), to within 0.01 eV. Here k is in the reciprocal axes of the conventional cell."], "on_the_method": {"known_error": "On compounds with a large volume per atom in our tests, it missed measured formation enthalpies by 0.06 eV per atom and volumes by 1.7% on average. Its competing phases and elements may have used any of our builds. Put on one zero, their energies agreed within 0.13 meV per atom in nine of ten, but about one magnetic run in fifty ended in another state."}}, "run_times": {"relaxation_and_ground_state": ["The learned potential PET-MAD, first guess at the structure, which DFT may not use (16 atoms): 14 s on 4 vCPUs (AMD EPYC).", "r²SCAN+rVV10 single point, 2 runs (16 atoms, 3×3×3 k-mesh, spin-polarised): 13 to 20 s each on 4 vCPUs (AMD EPYC).", "r²SCAN+rVV10 single point (16 atoms, 108 k-points): 10 s on 16 vCPUs (Intel Xeon).", "r²SCAN+rVV10 relaxation, 3 runs (16 atoms): from 9 s (3×3×3 k-mesh, 7 steps) to 25 s (16 k-points, 7 steps) on 16 vCPUs, summing to 44 s.", "r²SCAN+rVV10 relaxation (16 atoms, 16 k-points, 2 steps): 8 s on 4 vCPUs (AMD EPYC).", "r²SCAN+rVV10 single point with band energies, 2 runs (16 atoms, 3×3×3 k-mesh): 7 s (bands at 21 k-points) and 13 s (bands at 56 k-points) on 16 vCPUs (Intel Xeon).", "Together these used 23 vCPU-minutes."]}}